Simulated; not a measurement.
{"fragment": "SiH3", "formula": "SiH3", "face": "HfSi(210)", "about": "Part of a network of reactions for the thermal atomic layer deposition of HfSi on itself. The slab was cut from the crystal at rev-vdW-DF2's lattice (a = 6.878, b = 3.778, c = 5.234 Å), and is 6.0 Å thick, with its lowest 42% of atoms held and Si outermost. In rev-vdW-DF2 it had the lowest surface energy of 39 endings of 9 low-index faces that aren't polar, each in its smallest cell, at chemical potentials midway between those of the film's equilibria with its two neighbouring solids. In rev-vdW-DF2's tests of this slab with Cl, CO and an adatom, a finer k-mesh than the energies' moved an energy of adsorption by up to 0.004 eV (0.2%), a wider cell (where the site was the same) by 0.009 eV (0.5%), and more held layers by 0.07 eV (4.1%), where the percentages are of those energies' mean size.", "method": "Plane-wave PAW DFT. rev-vdW-DF2 made the structures and vibrations, from starts that learned potentials proposed, and r²SCAN+rVV10, optB88-vdW and RPBE are single points on those structures. optB88-vdW is close kin to rev-vdW-DF2, so their agreement shows little, and RPBE has no dispersion, so it binds large fragments too weakly. A star marks what is adsorbed. Each fragment is alone in its cell on a clean face, where a film that grows is crowded and rough. Energies are electronic, with no zero-point energy unless they say so. The slab is Hf24Si24, with its lowest 20 atoms held, in a cell of 1.07 nm² by 22.5 Å, with a dipole correction. Its k-mesh is 2×2 shifted for structures and 3×3 for energies, which are extrapolated from a Gaussian smearing of 0.2 eV. Each energy had a search for lower electronic states. rev-vdW-DF2's also tested for a magnet, and the other methods have spin only where it found one. Free molecules and solids were relaxed in rev-vdW-DF2 too, in cells and meshes of their own, and each method has one cutoff for them and the slab. Atoms count as bonded within 1.22 times the sum of their covalent radii plus 0.1 Å, and hollows of different stacking aren't told apart. Wavenumbers are with the slab held still, so by the reduced mass the stretch of a bond to one of its atoms is too low, by up to about half where that atom is much the lighter.", "search": "The learned potential PET-MAD relaxed 32 starts, which were made by docking it at random sites. It then tried 16 changes to the lowest. Another learned potential relaxed 96 more starts. DFT relaxed 5 of the proposed structures.", "known_errors": ["Against 9 binding energies of H, O and small molecules on Ru, Rh and Ir, derived from measurements, the mean absolute error was 0.33 eV (29% of the mean size) in rev-vdW-DF2, 0.49 (43%) in r²SCAN+rVV10, 0.33 (29%) in optB88-vdW and 0.29 (25%) in RPBE. In rev-vdW-DF2, all of them were too strong. RPBE's error is mostly that of NH₃ and two alkanes, which it binds too weakly or not at all. In rev-vdW-DF2, 7 differences between them of over 0.2 eV (0.61 on average) were 25% off, and 100% had the right sign. So rev-vdW-DF2 missed our pass mark (0.2 eV and 25%, with differences under 50% off and 85% right in sign). Trends between faces are barely tested. No measured case had a halogen, a precursor or a large ligand, or was on Mo or a compound.", "A random 75 early fragments were searched again, about three times as hard and from another seed. In rev-vdW-DF2 that found a state over 0.1 eV lower (3% of a mean formation energy) in 6 of them, by at most 0.8 eV. The larger ones among them had had about 50 to 65 starts on PET-MAD, where later ones have 112."], "first_starts_that_became_something_else_on_PET-MAD": {"SiH2* + H*": 1}, "formation_energy_eV": {"reaction": "SiH4(g) → SiH3* + 0.5 H2(g)", "rev-vdW-DF2": -1.01, "r²SCAN+rVV10": -1.09, "optB88-vdW": -0.89, "RPBE": -0.43, "range": "0.66 eV, 77% of their mean size (0.20 eV without RPBE)", "signs": "agree"}, "in_rev-vdW-DF2": {"bonded": "Si to 2 Hf and 1 Si; H to 1 Hf (×2)", "bonds_to_the_slab_Å": {"Si1–Si(s)": [2.35], "Si1–Hf(s)": [2.75, 2.79], "H2–Hf(s)": [2.13], "H3–Hf(s)": [2.08]}, "own_bonds_Å": {"Si1–H2": 1.58, "Si1–H3": 1.59, "Si1–H4": 1.49}, "bader_charge_e": -0.49, "bader_charges_e": {"Si1": 1.45, "H2": -0.67, "H3": -0.65, "H4": -0.62}, "work_function_eV": {"clean": 4.4, "with_it": 4.21}, "d_band_centre_of_the_bonded_atoms_when_clean_eV": 1.42, "largest_move_of_a_slab_atom_Å": 0.17, "wavenumbers_cm-1": "163 191 298 453 480 521 620 1137 1193 1541 1650 2144", "poses_and_their_eV_above_it_on_the_structures_mesh": [["Si to 2 Hf and 1 Si; H to 1 Hf (×2)", 0.0], ["Si to 2 Hf and 1 Si; H to 1 Hf (×2)", 0.04], ["Si to 2 Hf and 1 Si; H to 1 Hf (×2)", 0.05], ["Si to 2 Hf; H to 1 Hf", 0.2], ["Si to 2 Hf; H to 1 Hf", 0.26]], "structure_Å": "Si1 0.00 0.00 1.50; H2 -1.56 -0.20 1.62; H3 0.84 -1.33 1.25; H4 0.35 0.32 2.91; Hf(s) 1.00 -1.09 -0.81; Hf(s) -2.02 0.30 -0.41; Si(s) 0.30 1.76 -0.03"}, "run_times": ["a search for a fragment's poses with the learned potential PET-MAD (52 atoms): 128 s on 16 vCPUs (Intel Xeon).", "relaxations with a learned potential, and not DFT (52 atoms): 17 s on one shared H100.", "rev-vdW-DF2 relaxation of a slab, 6 runs (48 to 52 atoms): 69 to 210 s each on 16 vCPUs (AMD EPYC, Intel Xeon).", "rev-vdW-DF2 single point on a slab, with a search for lower electronic states, 3 runs (48 to 52 atoms): 25 to 320 s each on 16 vCPUs (Intel Xeon).", "r²SCAN+rVV10 single point on a slab, with a search for lower electronic states, 2 runs (48 to 52 atoms): 90 to 294 s each on 16 vCPUs (AMD EPYC, Intel Xeon).", "optB88-vdW single point on a slab, with a search for lower electronic states, 2 runs (48 to 52 atoms): 48 to 50 s each on 16 vCPUs (AMD EPYC).", "RPBE single point on a slab, with a search for lower electronic states, 2 runs (48 to 52 atoms): 24 to 52 s each on 16 vCPUs (AMD EPYC, Intel Xeon).", "rev-vdW-DF2 force constants of an adsorbate by finite differences in the DFT code (52 atoms): 387 s on 16 vCPUs (Intel Xeon)."]}